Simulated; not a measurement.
{"formula": "Mn6Ge2N", "space_group": "P-4m2", "property": "altermagnetism and spin splitting", "method": {"name": "r²SCAN", "program": "dft", "known_error": "Its classing of a given order agreed with a second analysis for all 137 antiferromagnets in our tests, so it is as sure as the calculated order and structure."}, "notes": ["The remaining notes are on the crystal's structure and ground state.", "A non-collinear magnetic order, of which none was calculated, may be lower.", "r²SCAN can give a metal moments that are too large, or that the real one lacks, and can choose the wrong order.", "r²SCAN's large moments on Mn made several metals' volumes over 5% too large in our tests."], "structure": {"cell": {"a": 3.946, "c": 7.921}, "sites": [["Mn", "2e", 0, 0, 0.2565], ["Mn", "2g", 0, 0.5, 0.0154], ["Mn", "2g", 0, 0.5, 0.4899], ["Ge", "2f", 0.5, 0.5, 0.2658], ["N", "1a", 0, 0, 0]], "relaxed_in": "r²SCAN", "starting_structure": "a calculated one, made by putting other elements into a structure from the Materials Project or the Crystallography Open Database and relaxing it with the learned potential PET-OMat"}, "values": {"is_altermagnet": false, "largest_spin_moment_within_a_sphere_μB": 3.65, "best_other_order_less_best_altermagnet_meV_per_magnetic_atom": -8.1}, "ground_state": {"method": "r²SCAN", "program": "dft", "energy_above_hull_meV_per_atom": 20, "magnetic_order": "antiferromagnetic"}, "notes_on_the_results": {"notes": ["In the calculated order, spins are opposed in all of the Mn1–Mn3 pairs at 2.70 Å and in all of the Mn1–Mn2 pairs at 2.75 Å. An element's sites are numbered as they come in the structure. The real crystal's pattern can be another.", "It isn't an altermagnet, since a translation takes one spin's atoms to the other's, which makes the two spins' bands the same at every k-point. Of the orders that were searched, the best altermagnet lies 8.1 meV per Mn higher. The two oppose about the same shares of the near pairs of spins, so a list of orders by those shares may show them as one.", "The remaining notes are on the crystal's structure and ground state.", "The crystal's relaxation began in space group P4/mmm with 9 atoms in the primitive cell, and didn't keep that symmetry."]}}